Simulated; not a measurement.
{"formula": "KTl2BSe3", "space_group": "P2_1/m", "property": "relaxed structure and formation energy", "method": {"name": "r²SCAN+rVV10", "program": "our DFT code"}, "notes": ["The values with spin–orbit coupling rest on a further run, with no atom moved. All the others leave it out. In our tests on six compounds, our DFT code and VASP differed by 0.01 eV per atom on average in the coupling's effect on the formation energy.", "The hull is built from a list of measured and predicted phases of these elements, in the same method. Most of those were relaxed by a learned potential and then loosely by DFT, which in a few left the potential's cell as it was.", "Without spin–orbit coupling, which lowers free atoms of Tl, Pb, Bi and Po, the cohesive energy is too high.", "A label such as Se1 counts that element's sites, in the structure's order.", "Our list of phases has no other structure of this formula, so none was compared.", "The gap in r²SCAN+rVV10 is typically 20 to 30% too narrow, by our tests.", "With spin–orbit coupling a gap in r²SCAN+rVV10 is usually too narrow, so it needn't be nearer the real one than the gap without."], "values": {"formation_energy_eV_per_atom": -0.616, "energy_above_hull_meV_per_atom": 9, "cohesive_energy_eV_per_atom": 3.48, "band_gap_eV": 1.27, "gap_is_direct": true, "least_direct_gap_eV": 1.27, "density_g_per_cm3": 6.02, "volume_Å3_per_atom": 27.4, "magnetic_order": "none", "formation_energy_with_spin_orbit_eV_per_atom": -0.578, "band_gap_with_spin_orbit_eV": 1.05, "least_direct_gap_with_spin_orbit_eV": 1.05, "dimensions_of_bonding": 3, "is_polar": false, "nearest_neighbours_Å": {"B–Se": 1.95, "Tl–Se": 3.14, "K–B": 3.17}, "neighbours": {"K": "1 B at 3.17 Å, 8 Se at 3.34 to 3.76 Å and 6 Tl (2 at 3.95, 2 at 4.04 and 2 at 4.09 Å) [1 more B at 3.82 Å]", "Tl": "7 Se at 3.14 to 3.91 Å, 3 Tl (1 at 3.50, 1 at 3.77 and 1 at 4.05 Å) and 3 K (1 at 3.95, 1 at 4.04 and 1 at 4.09 Å)", "B": "3 Se (2 at 1.95 and 1 at 1.97 Å) and 1 K at 3.17 Å", "Se1": "1 B at 1.97 Å, 4 Tl (2 at 3.15 and 2 at 3.48 Å) and 2 K at 3.38 and 3.57 Å", "Se2": "1 B at 1.95 Å, 4 Tl at 3.14 to 3.53 Å and 3 K (1 at 3.34, 1 at 3.45 and 1 at 3.76 Å)"}, "shortest_distances_of_other_pairs_Å": {"Tl–B": 3.51}, "lowest_mixture_of_other_formulas": [{"formula": "K4B9Se9", "space_group": "Cm", "share_of_atoms": 0.34, "formation_energy_eV_per_atom": -0.659, "structure_is_from": "the Materials Project"}, {"formula": "KTlSe2", "space_group": "I4/mcm", "share_of_atoms": 0.324, "formation_energy_eV_per_atom": -0.808, "structure_is_from": "the Materials Project"}, {"formula": "Tl5Se3", "space_group": "P4/n", "share_of_atoms": 0.309, "formation_energy_eV_per_atom": -0.415, "structure_is_from": "the Materials Project"}, {"formula": "Tl3BSe3", "space_group": "P2_1/m", "share_of_atoms": 0.027, "formation_energy_eV_per_atom": -0.379, "structure_is_from": "the Materials Project"}], "energy_above_that_mixture_meV_per_atom": 9}, "structure": {"cell": {"a": 5.58, "b": 10.082, "c": 6.862, "beta": 96.5}, "sites": [["K", "2e", 0.221, 0.25, 0.0422], ["Tl", "4f", 0.2554, 0.5489, 0.6547], ["B", "2e", 0.6064, 0.25, 0.7355], ["Se", "2e", 0.3222, 0.25, 0.5371], ["Se", "4f", 0.2603, 0.5823, 0.1614]], "relaxed_in": "r²SCAN+rVV10", "before_relaxation": {"source": "a calculated one, made by putting other elements into a structure from the Materials Project or the Crystallography Open Database and relaxing it with the learned potential PET-OMat", "space_group": "P2_1/m", "cell": {"a": 5.821, "b": 10.49, "c": 7.002, "beta": 97.39}, "sites": [["K", "2e", 0.2192, 0.25, 0.0253], ["Tl", "4f", 0.2684, 0.5418, 0.6497], ["B", "2e", 0.6092, 0.25, 0.7312], ["Se", "2e", 0.342, 0.25, 0.5245], ["Se", "4f", 0.264, 0.5876, 0.1631]]}}, "notes_on_the_results": {"notes": ["DFT reaches this structure both by itself and after a learned potential has taken the relaxation's first steps. No distortion of lower symmetry was looked for, except any that an order of spins or orbitals brings, so the crystal may be unstable against one.", "Through its 7 Se, Tl shares faces with 2 Tl, edges with 5 Tl and 2 B, and corners with 9 Tl and 3 B. Through its 3 Se, B shares edges with 4 Tl, and corners with 6 Tl. That count leaves out K.", "The formation energy is relative to bcc K, hcp Tl, α-rhombohedral B and trigonal Se.", "No moments survive from a start with parallel spins.", "The band gap is direct, at a point near k = (0.05, 0, −0.45). Here k is in the reciprocal axes of the conventional cell."], "on_the_method": {"known_error": "On compounds with a large volume per atom in our tests, it missed measured formation enthalpies by 0.06 eV per atom and volumes by 1.7% on average. Its competing phases and elements may have used any of our builds. Put on one zero, their energies agreed within 0.13 meV per atom in nine of ten, but about one magnetic run in fifty ended in another state."}}, "run_times": {"relaxation_and_ground_state": ["The learned potential PET-MAD, first guess at the structure, which DFT may not use (14 atoms): 10 s on 4 vCPUs (AMD EPYC).", "Our DFT code, r²SCAN+rVV10 single point, 3 runs (14 atoms): from 12 s (18 k-points) to 30 s (24 k-points, spin-polarised) on 4 vCPUs (Intel Xeon), summing to 71 s.", "Our DFT code, r²SCAN+rVV10 relaxation, 4 runs (14 atoms): from 9 s (18 k-points, 5 steps) to 21 s (24 k-points, 9 steps) on 16 vCPUs (Intel Xeon), summing to 60 s.", "Our DFT code, r²SCAN+rVV10 single point with band energies, 3 runs (14 atoms, 24 k-points): from 9 s (bands at 41 k-points) to 21 s (bands at 78 k-points) on 16 vCPUs (Intel Xeon), summing to 39 s.", "Our DFT code, r²SCAN+rVV10 single point with band energies (14 atoms, 24 k-points, bands at 10 k-points): 18 s on 4 vCPUs (Intel Xeon).", "Our DFT code, r²SCAN+rVV10+SOC single point with band energies, 2 runs (14 atoms, 18 k-points): 22 s (with a search for the band edges over many further k-points) and 26 s (bands at 16 k-points) on 16 vCPUs (Intel Xeon).", "Together these used 46 vCPU-minutes."]}}